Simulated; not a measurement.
{"formula": "La3NiAl2O9", "space_group": "P-3m1", "property": "relaxed structure and formation energy", "method": {"name": "r²SCAN+U (U = 2.4 eV on Ni)", "program": "dft", "known_error": "On oxides and halides with a U in our tests, it missed measured formation enthalpies by 0.03 eV per atom and volumes by 1% on average. Its competing phases and elements may have used any of our builds. Put on one zero, their energies agreed within 0.13 meV per atom in nine of ten, but about one magnetic run in fifty ended in another state."}, "notes": ["A learned potential took the relaxation's first steps, and DFT finished it. No distortion of lower symmetry was looked for, except any that an order of spins or orbitals brings, so the crystal may be unstable against one.", "The hull is built from a list of measured and predicted phases of these elements, in the same method. Most of those were relaxed by a learned potential and then loosely by DFT, which in a few left the potential's cell as it was.", "The energies of the metals with a U, and of O₂, F₂ and Cl₂, each have a shift that is fitted to measured formation enthalpies.", "The states at the Fermi level are averaged over about 0.1 eV.", "A label such as La1 counts that element's sites, in the structure's order.", "The formation energy is relative to double hcp La, Ni's fitted energy, fcc Al and O₂'s fitted energy.", "Our list of phases has no other structure of this formula, so none was compared.", "r²SCAN+U can choose the wrong magnetic order, or give one to a crystal that really has none."], "caution": "Some of these results are doubtful; see the notes after them.", "values": {"formation_energy_eV_per_atom": -3.254, "energy_above_hull_meV_per_atom": 43, "band_gap_eV": 0.0, "states_at_fermi_level_per_eV_per_atom": 0.11, "unenhanced_sommerfeld_coefficient_mJ_per_K2_per_mol_of_atoms": 0.26, "density_g_per_cm3": 6.76, "volume_Å3_per_atom": 11.02, "magnetic_order": "ferromagnetic", "kind_of_order_is_decided_in_this_method": false, "net_moment_μB_per_formula_unit": 1.0, "dimensions_of_bonding": 3, "is_polar": false, "nearest_neighbours_Å": {"Al–O": 1.87, "Ni–O": 1.94, "La–O": 2.65}, "neighbours": {"La1": "12 O (6 at 2.69 and 6 at 2.70 Å) [LaO₁₂ cuboctahedron]", "La2": "12 O (3 at 2.65, 6 at 2.69 and 3 at 2.74 Å) [LaO₁₂ cuboctahedron]", "Ni": "6 O at 1.94 Å [NiO₆ octahedron]", "Al": "6 O (3 at 1.87 and 3 at 1.90 Å) [AlO₆ octahedron]", "O1": "2 Al at 1.87 Å (180° apart) and 4 La (2 at 2.69 and 2 at 2.74 Å)", "O2": "1 Al at 1.90 Å, 1 Ni at 1.94 Å (Al–O–Ni 178°) and 4 La (1 at 2.65, 2 at 2.69 and 1 at 2.70 Å)"}, "shortest_distances_of_other_pairs_Å": {"La–Al": 3.28, "La–Ni": 3.28, "Al–Al": 3.74, "La–La": 3.75, "Ni–Al": 3.84}, "lowest_mixture_of_other_formulas": [{"formula": "LaAlO3", "space_group": "R-3c", "share_of_atoms": 0.667, "formation_energy_eV_per_atom": -3.706, "structure_is_from": "the Materials Project"}, {"formula": "LaNiO3", "space_group": "R-3c", "share_of_atoms": 0.333, "formation_energy_eV_per_atom": -2.478, "structure_is_from": "the Materials Project"}], "energy_above_that_mixture_meV_per_atom": 43}, "structure": {"cell": {"a": 5.375, "c": 6.609}, "sites": [["La", "1a", 0, 0, 0], ["La", "2d", "1/3", "2/3", 0.3409], ["Ni", "1b", 0, 0, 0.5], ["Al", "2d", "1/3", "2/3", 0.8415], ["O", "3e", 0.5, 0, 0], ["O", "6i", 0.1702, 0.8298, 0.6694]], "relaxed_in": "r²SCAN+U (U = 2.4 eV on Ni)", "before_relaxation": {"source": "a calculated one from the Alexandria database", "space_group": "P-3m1", "cell": {"a": 5.41, "c": 6.661}, "sites": [["La", "1a", 0, 0, 0], ["La", "2d", "1/3", "2/3", 0.342], ["Ni", "1b", 0, 0, 0.5], ["Al", "2d", "1/3", "2/3", 0.8423], ["O", "3e", 0.5, 0, 0], ["O", "6i", 0.1707, 0.8293, 0.6701]]}}, "notes_on_the_results": {"notes": ["Through its 12 O, La1 shares faces with 6 La, 2 Ni and 6 Al, and corners with 12 La. Through its 12 O, La2 shares faces with 6 La, 3 Ni and 5 Al, and corners with 12 La. Through its 6 O, Ni shares faces with 8 La, and corners with 6 Al. Through its 6 O, Al shares faces with 8 La, and corners with 3 Ni and 3 Al (Al–O–Al 180°).", "The magnetic order is undecided, since the lowest states are too close to rank with confidence.", "The Ni ions lie on a symmetry axis and, by a rough count from the net moment, may have their d level partly filled, and no run started from a Jahn–Teller distortion that alternates from ion to ion. So r²SCAN+U could have missed a gap that needs such a distortion, or an order of the orbitals or charges.", "Occupations of the d shells' natural orbitals, out of 1 for each spin, with U = 2.4 eV on Ni: Ni, majority 1.00 × 3, 0.85 × 2 and minority 0.99 × 3, 0.25 × 2.", "The electrons with a U may settle in several states, and this is the lowest that a search found in this cell.", "Its Fermi level lies about 0.3 eV below a gap of about 2.4 eV, with 1 hole between them for every 15 atoms.", "The crystal comes out as a metal with its U, which suits insulators: a U favours moments, and an order of charges or orbitals that would open a gap can be missed."]}, "run_times": {"relaxation_and_ground_state": ["The learned potential PET-OMat, first guess at the structure, which DFT may not use (15 atoms): 6 s on 4 vCPUs (Intel Xeon).", "r²SCAN+U single point, 20 runs (15 atoms): from 7 s (36 k-points, spin-polarised, light settings) to 25 s (72 k-points, spin-polarised) on 4 vCPUs (AMD EPYC), summing to 5.0 min.", "r²SCAN+U single point, 5 runs (spin-polarised): from 9 s (15 atoms, 288 k-points, light settings) to 39 s (60 atoms, 72 k-points, light settings) on 16 vCPUs (AMD EPYC), summing to 90 s.", "r²SCAN+U search for the lowest filling of the orbitals, 3 runs (15 atoms, 18 k-points, spin-polarised, light settings): 11 to 20 s each on 4 vCPUs (AMD EPYC), summing to 49 s.", "r²SCAN+U relaxation (15 atoms, 288 k-points, spin-polarised, 6 steps): 19 s on 16 vCPUs (AMD EPYC).", "r²SCAN+U single point, 2 runs (30 atoms, 72 k-points, spin-polarised, light settings): 16 to 20 s each on 16 vCPUs (AMD EPYC).", "r²SCAN+U single point with band energies, 2 runs (15 atoms, 486 k-points, spin-polarised): 15 s (bands at 25 k-points) and 18 s (bands at 131 k-points) on 16 vCPUs (AMD EPYC).", "Together these used 71 vCPU-minutes."]}}